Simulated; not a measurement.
{"formula": "LiYMo3O8", "space_group": "P3m1", "property": "surface energy and band edges", "of": {"face": "(0 0 0 1)", "terminations": ["Y, with Li at 0.29 Å beneath it as cut", "4 O, with 3 Mo at 1.04 Å beneath it as cut"]}, "method": {"name": "r²SCAN+U (U = 2.7 eV on Mo) on a slab, with HSE06 for the band edges that are marked so", "program": "our DFT code"}, "notes": ["The cut breaks 9.3 Y–O (2.32 to 2.33 Å) and 3.1 Li–O (1.75 Å) bonds per nm², for the two new faces together.", "The slab's two sides differ, so its energy and stress are their means, and any pair of numbers is in the order of the terminations.", "The slab is bare and stoichiometric. A learned potential (PET-OMat) chose its cut and starting positions, from which r²SCAN+U relaxed it, with its middle held.", "The remaining notes are on the crystal's structure and ground state.", "In r²SCAN+U, our DFT code puts Mo₂O₃, of which our lists have no measured sample, 0.2 eV per Mo below a mixture of Mo and MoO₂, with the metal at its fitted energy. VASP, whose U acts on other orbitals, puts it 0.1 eV above. So the energy of a reaction in which trivalent Mo changes its valence is unsure by a few tenths of an eV per Mo, which can bear on the energy above the hull.", "The gap in r²SCAN+U may be too narrow, but a U on Mo or W can also open a gap in a crystal that is really a metal.", "r²SCAN+U can choose the wrong magnetic order, or give one to a crystal that really has none."], "caution": "Some of these results are doubtful; see the notes after them.", "structure": {"cell": {"a": 6.094, "c": 4.976}, "sites": [["Li", "1a", 0, 0, 0], ["Y", "1b", "1/3", "2/3", 0.0587], ["Mo", "3d", 0.829, 0.171, 0.563], ["O", "1a", 0, 0, 0.3525], ["O", "1c", "2/3", "1/3", 0.7939], ["O", "3d", 0.1529, 0.8471, 0.7958], ["O", "3d", 0.5035, 0.4965, 0.3552]], "relaxed_in": "r²SCAN+U (U = 2.7 eV on Mo)", "starting_structure": "a calculated one from the Materials Project", "slab": {"atoms": 130, "thickness_A": 24.9, "surface_cell": {"a": 6.06, "b": 10.61, "gamma": 90.8}}}, "values": {"mean_surface_energy_J_per_m2": null, "ionisation_energy_eV": null, "electron_affinity_eV": null}, "ground_state": {"method": "r²SCAN+U", "program": "our DFT code", "energy_above_hull_meV_per_atom": 83, "magnetic_order": "antiferromagnetic", "kind_of_order_is_decided_in_this_method": false}, "notes_on_the_results": {"notes": ["Those differ slightly, which adds to the error of any difference between the runs, and can by itself fail a check.", "The slab, or the cell that it's set against, may not have kept the crystal's state of spins and orbitals, since the slab has under a quarter of that cell's gap. So its figures are unreliable, and none is given as a value.", "In the slab's middle, the orbitals that have a U started from the crystal's own filling. Near its faces they went on from a thinner slab's, which had started from that too. The free atoms were slightly shaken. Some or all of the outer Mo ions ended in another filling than the crystal's. The outer ions' other fillings weren't searched, and one may lie lower.", "The remaining notes are on the crystal's structure and ground state.", "Started from a learned potential's guess instead, DFT relaxes the crystal into another form, with space group P3m1 and 11.54 Å³ per atom, which is 3 meV per atom lower.", "In its magnetic order, a distortion strains the crystal by up to 0.9% and shifts atoms by up to 0.06 Å, which is averaged out in the structure that is given.", "A U works against bonds between atoms of Mo or W, and favours moments in their place. In this crystal, atoms of Mo or W have moments, and their polyhedra share edges or faces. Not all such neighbours really bond. But if these do, their moments, their couplings and the gap may be false, and a form with shorter bonds may be more stable. An oxide may also seem much more stable than it is: of 36 with such moments, the U lowered the energy above the hull in 28, and by over 100 meV per atom in 11."], "on_the_method": {"known_error": "None applies, since it gives no value."}}, "run_times": {"this_property": ["The learned potential PET-OMat, first guess at the structure, which DFT may not use (26 atoms): 8 s on 4 vCPUs (Intel Xeon).", "The learned potential PET-OMat, screening and relaxations of candidate slabs, 5 runs: from 1.9 min (at most 96 atoms, 1 face) to 5.2 min (at most 96 atoms, 9 faces) on 16 vCPUs, summing to 15 min.", "Our DFT code, r²SCAN+U single point, 5 runs (130 atoms, spin-polarised, cell with vacuum): from 18 min (6 k-points) to 79 min (54 k-points) on 32 vCPUs (Intel Xeon), summing to 2.9 h.", "Our DFT code, r²SCAN+U single point, 10 runs (spin-polarised): from 15 s (26 atoms, 42 k-points) to 16 min (130 atoms, 6 k-points, cell with vacuum) on 16 vCPUs (Intel Xeon), summing to 46 min.", "Our DFT code, r²SCAN+U relaxation in a fixed cell (78 atoms, 6 k-points, spin-polarised, cell with vacuum, 22 steps): 58 min on 16 vCPUs (AMD EPYC).", "Our DFT code, r²SCAN+U relaxation in a fixed cell, 3 runs (spin-polarised): from 85 s (26 atoms, 40 k-points, 7 steps) to 12 min (26 atoms, 756 k-points, 8 steps) on 16 vCPUs (Intel Xeon), summing to 21 min.", "Our DFT code, r²SCAN+U relaxation in a fixed cell (130 atoms, 24 k-points, spin-polarised, cell with vacuum, 9 steps): 23 min on 32 vCPUs (Intel Xeon).", "Our DFT code, HSE06 single point, 2 runs (26 atoms, 24 k-points, spin-polarised): 78 s to 2.5 min each on 16 vCPUs (Intel Xeon).", "Our DFT code, PBEsol+U single point, 2 runs (26 atoms, 8 k-points, spin-polarised): 12 to 15 s each on 4 vCPUs (AMD EPYC).", "Our DFT code, PBEsol+U search for the lowest filling of the orbitals (26 atoms, 8 k-points, spin-polarised, light settings): 81 s on 4 vCPUs (AMD EPYC).", "Our DFT code, r²SCAN+U single point with band energies (26 atoms, 24 k-points, bands at 1 k-point, spin-polarised): 13 s on 16 vCPUs (Intel Xeon).", "Our DFT code, HSE06 single point (78 atoms, 8 k-points, spin-polarised, cell with vacuum): 4.6 h on 32 vCPUs (Intel Xeon).", "Our DFT code, r²SCAN+U single point, with its SCF unconverged (52 atoms, 20 k-points, spin-polarised, cell with vacuum): 24 min on 16 vCPUs (Intel Xeon).", "Our DFT code, r²SCAN+U single point, with its SCF unconverged, 4 runs (spin-polarised, cell with vacuum): from 27 min to 82 min (both of those: 130 atoms, 6 k-points) on 32 vCPUs (Intel Xeon), summing to 3.7 h.", "Our DFT code, r²SCAN+U single point, 3 runs (spin-polarised, cell with vacuum): from 31 min (52 atoms, 20 k-points) to 80 min (52 atoms, 99 k-points) on 32 vCPUs, summing to 2.8 h.", "Together these used 504 vCPU-hours.", "These runs were for 6 cuts of its faces together."]}}